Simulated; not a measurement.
{"formula": "Rh", "space_group": "Fm-3m", "property": "dilute substitutional solute", "of": {"solute": "S"}, "method": {"name": "r²SCAN supercell, relaxed in a fixed cell and corrected for its strain", "program": "dft", "known_error": "In pure non-magnetic metals, plain r²SCAN missed 22 measured heats of solution by 0.13 eV on average and up to 0.5, 32 changes of volume by 0.6 Å³ and up to 3.8, with transition metals' the worst, and 18 bindings with a vacancy by 0.07 eV and up to 0.2, and all three heats at saturation were 0.3 to 0.7 eV too high."}, "notes": ["One atom of S took the place of one of Rh in a supercell of 48 atoms that repeats every 9.3 Å, and the atoms were relaxed in the fixed cell.", "No site between the atoms was calculated. Each relaxation kept its starting symmetry, so a lower form with less would have been missed. Zero-point motion and the entropy of vibrations are left out."], "structure": {"cell": {"a": 3.8}, "sites": [["Rh", "4a", 0, 0, 0]], "relaxed_in": "r²SCAN", "starting_structure": "a measured one from the Crystallography Open Database"}, "values": {"replaces": "Rh", "heat_of_solution_from_its_element_eV": 1.15, "heat_of_solution_at_saturation_eV": 2.33, "change_of_volume_Å3_per_solute_atom": 0.1, "strongest_binding_with_a_neighbouring_vacancy_eV": 0.85}, "ground_state": {"method": "r²SCAN", "program": "dft", "energy_above_hull_meV_per_atom": 0, "magnetic_order": "none"}, "notes_on_the_results": {"notes": ["Its heat of solution is 1.15 eV, counted from orthorhombic S₈ (space group Fddd). At saturation the heat is 2.33 eV, with a chemical potential, counted from the element at 0 K, of −1.18 eV for S, in equilibrium with solid Rh₁₇S₁₅ from the Materials Project. The higher that is, the less dissolves.", "Relaxing moves the nearest atoms: 12 Rh by 0.01 Å outwards on average. By the cell's stress and the host's bulk modulus, each atom of S would hardly change the crystal's volume, by 0.1 Å³. No moment was put on the solute.", "Its binding energy with a vacancy of Rh at 2.69 Å is 0.85 eV, so they attract. There the S moves 0.88 Å towards the empty site, which is 33% of the way. That is counted from the solute and the vacancy in cells of their own, with every cell corrected for its strain."]}, "run_times": {"this_property": ["Choice of a supercell: 4 s on 16 vCPUs (AMD EPYC).", "r²SCAN single point, 3 runs (1 atom, 12,096 k-points): 37 to 44 s each on 4 vCPUs (AMD EPYC), summing to 2.0 min.", "r²SCAN single point, 6 runs: from 57 s (47 atoms, 3×3×3 k-mesh, spin-polarised) to 4.5 min (47 atoms, 252 k-points) on 16 vCPUs (AMD EPYC), summing to 14 min.", "r²SCAN relaxation in a fixed cell, 6 runs (3×3×3 k-mesh): from 27 s (48 atoms, 4 steps) to 91 s (47 atoms, 8 steps) on 16 vCPUs (AMD EPYC), summing to 4.7 min.", "Together these used 5.1 vCPU-hours.", "Its runs, timed or not, include those on the perfect crystal, but not any shared ones behind its elements' energies and its competing phases."]}}